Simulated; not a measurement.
{"formula": "CeHgV2O8", "space_group": "I-4m2", "property": "refractive index and optical absorption", "method": {"name": "r²SCAN by independent particles, moved to HSE06's gap, without excitons, local fields, phonons or spin–orbit coupling", "program": "dft", "known_error": "In our tests on 54 crystals with direct gaps over 1.2 eV, it missed the refractive index measured below the gap by 3% on average, while Abbe numbers were about a quarter too high, and absorption near the edge was often only half the measured."}, "notes": ["If p, d or f levels of Hg form a band edge, spin–orbit coupling mixes them, which can brighten a weak or forbidden transition, though not one that parity forbids. r²SCAN misplaces the f levels of Ce, so the transitions from or to them are unreliable.", "The onsets share the error of HSE06's gap. In our three tests on gaps that end in an empty f level, HSE06 without spin–orbit coupling lay 0 to 1.1 eV above the measured optical gap.", "The remaining notes are on the crystal's structure and ground state.", "The gap in r²SCAN is typically 20 to 30% too narrow, by our tests.", "With spin–orbit coupling a gap in r²SCAN is usually too narrow, so it needn't be nearer the real one than the gap without."], "caution": "Some of these results are doubtful; see the notes after them.", "structure": {"cell": {"a": 7.157, "c": 6.439}, "sites": [["Ce", "2a", 0, 0, 0], ["Hg", "2c", 0, 0.5, 0.25], ["V", "2b", 0, 0, 0.5], ["V", "2d", 0, 0.5, 0.75], ["O", "8i", 0.1804, 0, 0.675], ["O", "8i", 0.3078, 0, 0.0926]], "relaxed_in": "r²SCAN", "starting_structure": "a calculated one, made by putting other elements into a structure from the Materials Project or the Crystallography Open Database and relaxing it with the learned potential PET-OMat"}, "values": {"refractive_index_at_long_wavelengths": 2.26, "electronic_permittivity": 5.11, "refractive_index_at_589_nm": 2.4, "refractive_index_at_589_nm_by_polarisation": {"across c": 2.35, "along c": 2.49}, "birefringence_at_long_wavelengths": 0.126, "birefringence_at_589_nm": 0.139, "abbe_number": 10, "onset_of_direct_absorption_at_1_per_μm_eV": 3.19, "onset_above_band_gap_eV": 0.02, "onset_of_direct_absorption_at_10_per_μm_eV": 3.25, "direct_absorption_at_589_nm_per_μm": 0, "efficiency_of_an_ideal_solar_cell_0.5_μm_thick_by_direct_absorption_percent": 2.8}, "ground_state": {"method": "r²SCAN", "program": "dft", "energy_above_hull_meV_per_atom": 2, "magnetic_order": "none"}, "notes_on_the_results": {"notes": ["Every transition is moved up by 1.24 eV, which makes the least direct gap 3.19 eV, as in HSE06. That is also its band gap, to within 0.02 eV.", "The transition across r²SCAN's least direct gap, at Γ, is forbidden or nearly so: its Kane energy 2|p|²/m is under 0.01 eV. The first transition at that point whose mean Kane energy is 1 eV or more lies 1.99 eV higher. But absorption is strong just above that gap, so the transition across the least direct gap doesn't describe the edge.", "Up to 10 eV, the mean ε₂, smoothed by 0.1 eV, has peaks of 5.0 at 3.5 eV, 8.1 at 5.7 eV and 6.0 at 8.1 eV.", "Sunlight (AM1.5G) offers 1.1 mA/cm² above the band gap of 3.17 eV, of which a film 500 nm thick on a mirror, with no reflection at its front, absorbs 1.1. With only the radiative loss of a perfect absorber with that gap, a film's efficiency would be 2.8%.", "Spin–orbit coupling, which is left out, narrows the least direct gap by 0.15 eV, and may move the onsets by as much."]}, "run_times": {"this_property": ["HSE06 single point with band energies (12 atoms, 4×4×4 k-mesh, bands at 2 k-points): 48 s on 16 vCPUs (Intel Xeon Platinum 8375C).", "r²SCAN single point with independent-particle optics (12 atoms, 5×5×5 k-mesh, 112 bands, k·p interpolation between the k-points): 52 s on 4 vCPUs (Intel Xeon).", "r²SCAN single point with independent-particle optics (12 atoms, 5×5×5 k-mesh, 1 k-point for the optics, 40 empty bands): 20 s on 4 vCPUs (Intel Xeon).", "Together these used 18 vCPU-minutes."]}}